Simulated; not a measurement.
{"formula": "Sc5TiRu6", "space_group": "Cmmm", "property": "Mössbauer parameters", "of": {"nucleus": "99Ru"}, "method": {"name": "r²SCAN", "program": "our DFT code", "known_error": "In our tests its isomer shifts missed 11 measured ones by 0.06 mm/s on average, of a range of 1.9."}, "notes": ["The parameters are for atoms at rest. Velocities are for the γ ray of 89.4 keV. The coupling is eQVzz, for the excited level's tabulated quadrupole moment Q of +231 mb (Stone, IAEA, INDC(NDS)-0833, 2021). A site's number counts its element's sites in the structure's order.", "The isomer shift is against Ru metal, from the density at the nucleus by a straight line that is fitted to the measured shifts of 11 sites. Four of those are complex ions, which we calculated in salts of our own choice. We haven't compared this nucleus's calculated couplings with measured ones."], "values": {"sites": {"Ru1": {"isomer_shift_mm_per_s": -0.09, "quadrupole_coupling_mm_per_s": -0.09, "Vzz_1e21_V_per_m2": -1.18, "asymmetry": 0.26, "Vzz_axis": "along a"}, "Ru2": {"isomer_shift_mm_per_s": -0.09, "quadrupole_coupling_mm_per_s": -0.04, "Vzz_1e21_V_per_m2": -0.54, "asymmetry": 0.16, "Vzz_axis": "along its bonds to Sc and Ti"}}, "mean_isomer_shift_mm_per_s": -0.09}, "structure": {"cell": {"a": 4.482, "b": 13.439, "c": 6.348}, "sites": [["Sc", "2a", 0, 0, 0], ["Sc", "4i", 0, 0.3335, 0], ["Sc", "4j", 0, 0.3337, 0.5], ["Ti", "2d", 0, 0, 0.5], ["Ru", "4l", 0, 0.5, 0.2591], ["Ru", "8n", 0, 0.1625, 0.2549]], "relaxed_in": "r²SCAN", "starting_structure": "a calculated one from the Alexandria database"}, "ground_state": {"method": "r²SCAN", "program": "our DFT code", "energy_above_hull_meV_per_atom": 7, "magnetic_order": "none"}, "repeats": [{"of": "a Mössbauer calculation", "report": ["Mössbauer parameters of ⁹⁹Ru, by VASP in r²SCAN, for the crystal at rest and without moments. Every atom is held where it was in our DFT code's calculation of the quadrupole splitting.", "Ru1: quadrupole coupling eQVzz −0.12 mm/s, from Vzz = −1.49 along a and η = 0.41.", "Ru2: quadrupole coupling eQVzz −0.07 mm/s, from Vzz = −0.86 along its bonds to Sc and Ti and η = 0.08.", "Vzz is in 10²¹ V/m², and the coupling is for Q = +231 mb, which is the excited level's.", "By ABINIT in r²SCAN, with every atom held where it was in our DFT code's calculation, the isomer shift of ⁹⁹Ru is −0.12 mm/s at Ru1 and −0.13 mm/s at Ru2, with a mean of −0.13. ABINIT freezes the core electrons, so it has a straight-line calibration of its own, which misses 11 measured sites by 0.06 mm/s on average.", "ABINIT's shift is for our DFT code's structure, and comes from a line of its own, fitted to nearly the same measured crystals. The number of sites follows from the structure, which the repeat holds, so it isn't checked."]}], "notes_on_the_results": {"notes": ["By Löwdin's projections, Ru1's d orbitals hold 7.57 electrons, and dxy + dx²−y² − (dxz + dyz)/2 − dz² is +0.05, with z along the axis of Vzz; Ru2's d orbitals hold 7.60 electrons, and dxy + dx²−y² − (dxz + dyz)/2 − dz² is +0.05, with z along the axis of Vzz. These counts move charge from anions to cations, so they compare only between sites with like neighbours, and to about 0.03 electron. A positive imbalance makes Vzz more positive, but uneven p orbitals, which aren't counted, often outweigh it."]}, "run_times": {"this_property": ["Our DFT code, r²SCAN single point with electric field gradients, 2 runs (12 atoms): 11 s (480 k-points) and 20 s (960 k-points) on 16 vCPUs.", "Our DFT code, r²SCAN single point (12 atoms, 480 k-points): 9 s on 16 vCPUs (AMD EPYC).", "Together these used 11 vCPU-minutes."]}}